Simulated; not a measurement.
{"formula": "Cs4MnSbCl12", "space_group": "P4/mmm", "property": "relaxed structure and formation energy", "method": {"name": "r²SCAN+U+rVV10 (U = 1.7 eV on Mn)", "program": "dft", "known_error": "On oxides and halides with a U in our tests, it missed measured formation enthalpies by 0.03 eV per atom and volumes by 2% on average. Its competing phases and elements may have used any of our builds. Put on one zero, their energies agreed within 0.13 meV per atom in nine of ten, but about one magnetic run in fifty ended in another state."}, "notes": ["A learned potential took the relaxation's first steps, and DFT finished it. No distortion of lower symmetry was looked for, except any that an order of spins or orbitals brings, so the crystal may be unstable against one.", "The values with spin–orbit coupling rest on a further run, with no atom moved and the spins started along c. All the others leave it out.", "The hull is built from a list of measured and predicted phases of these elements, in the same method. Most of those were relaxed by a learned potential and then loosely by DFT, which in a few left the potential's cell as it was.", "The energies of the metals with a U, and of O₂, F₂ and Cl₂, each have a shift that is fitted to measured formation enthalpies.", "A label such as Cl1 counts that element's sites, in the structure's order.", "The formation energy is relative to bcc Cs, Mn's fitted energy, rhombohedral Sb and Cl₂'s fitted energy.", "Our list of phases has no other structure of this formula, so none was compared.", "In our tests on five chlorides and bromides, the gap in r²SCAN with a U was up to 1.5 eV too narrow.", "r²SCAN+U+rVV10 can choose the wrong magnetic order, or give one to a crystal that really has none."], "caution": "Some of these results are doubtful; see the notes after them.", "values": {"formation_energy_eV_per_atom": -1.678, "energy_above_hull_meV_per_atom": 0, "band_gap_eV": 0.12, "density_g_per_cm3": 3.52, "volume_Å3_per_atom": 29.67, "magnetic_order": "antiferromagnetic", "kind_of_order_is_decided_in_this_method": true, "net_moment_μB_per_formula_unit": 0.0, "formation_energy_with_spin_orbit_eV_per_atom": -1.676, "band_gap_with_spin_orbit_eV": 0.13, "dimensions_of_bonding": 3, "is_polar": false, "nearest_neighbours_Å": {"Mn–Cl": 2.31, "Sb–Cl": 2.39, "Cs–Cl": 3.44}, "neighbours": {"Cs": "12 Cl at 3.44 to 3.76 Å [CsCl₁₂ cuboctahedron]", "Mn": "6 Cl (2 at 2.31 and 4 at 2.46 Å) [MnCl₆ octahedron]", "Sb": "6 Cl (2 at 2.39 and 4 at 2.41 Å) [SbCl₆ octahedron]", "Cl1 and Cl3": "1 Mn at 2.31 to 2.46 Å and 4 Cs at 3.44 to 3.66 Å", "Cl2 and Cl4": "1 Sb at 2.39 to 2.41 Å and 4 Cs at 3.67 to 3.76 Å"}, "lowest_mixture_of_other_formulas": [{"formula": "CsSbCl6", "space_group": "C2/c", "share_of_atoms": 0.444, "formation_energy_eV_per_atom": -1.311, "structure_is_from": "the Materials Project"}, {"formula": "Cs2MnCl6", "space_group": "Fm-3m", "share_of_atoms": 0.25, "formation_energy_eV_per_atom": -1.705, "structure_is_from": "the Materials Project"}, {"formula": "Cs2MnCl4", "space_group": "I4/mmm", "share_of_atoms": 0.194, "formation_energy_eV_per_atom": -2.071, "structure_is_from": "the Materials Project"}, {"formula": "CsCl", "space_group": "Pm-3m", "share_of_atoms": 0.111, "formation_energy_eV_per_atom": -2.285, "structure_is_from": "the Materials Project"}], "energy_above_that_mixture_meV_per_atom": -13}, "structure": {"cell": {"a": 7.315, "c": 9.98}, "sites": [["Cs", "4i", 0, 0.5, 0.2269], ["Mn", "1a", 0, 0, 0], ["Sb", "1d", 0.5, 0.5, 0.5], ["Cl", "2g", 0, 0, 0.2312], ["Cl", "2h", 0.5, 0.5, 0.2609], ["Cl", "4j", 0.238, 0.238, 0], ["Cl", "4k", 0.2669, 0.2669, 0.5]], "relaxed_in": "r²SCAN+U+rVV10 (U = 1.7 eV on Mn)", "before_relaxation": {"source": "a guess, made by putting other elements into another crystal's structure, and relaxing or resizing it with learned potentials", "space_group": "P4/mmm", "cell": {"a": 7.307, "c": 10.405}, "sites": [["Cs", "4i", 0, 0.5, 0.2414], ["Mn", "1a", 0, 0, 0], ["Sb", "1d", 0.5, 0.5, 0.5], ["Cl", "2g", 0, 0, 0.2205], ["Cl", "2h", 0.5, 0.5, 0.2577], ["Cl", "4j", 0.2225, 0.2225, 0], ["Cl", "4k", 0.2575, 0.2575, 0.5]]}}, "notes_on_the_results": {"notes": ["The spins lie 7.3 Å or more apart and hardly couple, so they would be paramagnetic at all but the lowest temperatures.", "Occupations of the d shells' natural orbitals, out of 1 for each spin, with U = 1.7 eV on Mn: Mn, majority 1.00 × 3, 0.99, 0.60 and minority 0.23, 0.17, 0.06 × 2, 0.05.", "The electrons with a U may settle in several states, and this is the lowest that a search found in this cell.", "Whether the band gap is direct is left open, since the calculated cell, of 36 atoms, is nearly 8 copies of a smaller one, whose bands it folds together.", "Spin–orbit coupling changes the gap by at most a third, and on average narrows the direct gaps by under a third of the least one, so the bands are taken not to be inverted by it. Its band edges weren't searched for again with spin–orbit coupling, so its gap with that may be too wide."]}, "run_times": {"relaxation_and_ground_state": ["The learned potential PET-OMat, first guess at the structure, which DFT may not use (18 atoms): 8 s on 4 vCPUs (AMD EPYC).", "r²SCAN+U+rVV10 single point, 7 runs (18 atoms, spin-polarised): from 40 s to 63 s (both of those: 3×3×3 k-mesh) on 4 vCPUs (Intel Xeon), summing to 5.9 min.", "r²SCAN+U+rVV10 single point, 13 runs (spin-polarised): from 10 s (18 atoms, 36 k-points, light settings) to 91 s (36 atoms, 200 k-points) on 16 vCPUs (Intel Xeon), summing to 6.8 min.", "r²SCAN+U+rVV10 search for the lowest filling of the orbitals, 2 runs (spin-polarised, light settings): 77 s (18 atoms, 4 k-points) and 79 s (36 atoms, 2 k-points) on 4 vCPUs (Intel Xeon).", "r²SCAN+U+rVV10 relaxation, 2 runs (18 atoms, spin-polarised): 43 s (72 k-points, 3 steps) and 68 s (36 k-points, 13 steps) on 16 vCPUs (Intel Xeon).", "r²SCAN+U+rVV10 single point with band energies, 3 runs (36 atoms, spin-polarised): from 36 s (3×3×3 k-mesh, bands at 11 k-points) to 58 s (200 k-points, bands at 35 k-points) on 16 vCPUs, summing to 2.5 min.", "r²SCAN+U+rVV10+SOC single point with band energies (36 atoms, 3×3×3 k-mesh, bands at 11 k-points): 67 s on 16 vCPUs (Intel Xeon).", "Together these used 3.8 vCPU-hours."]}}